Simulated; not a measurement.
{"formula": "CrFe2PtN", "space_group": "P4/mmm", "property": "magnetic moments under pressure", "method": {"name": "r²SCAN, from cells of slightly less and more volume with the shape and atoms relaxed, at 0 K", "program": "dft", "known_error": "In our tests of r²SCAN on three strongly magnetic metals, the net moment's fall with pressure was within 12% of the measured one in two of them, but three times too small in YFe₂, and in 29 crystals whose d ln m/d ln V was 1 or more, another meta-GGA found no magnetic order in half, and typically differed by a factor of two in the rest."}, "notes": ["The values leave out spin–orbit coupling.", "The remaining notes are on the crystal's structure and ground state.", "r²SCAN can give a metal moments that are too large, or that the real one lacks, and can choose the wrong order."], "values": {"log_moment_slope_with_log_volume": 0.88, "hydrostatic_bulk_modulus_GPa": 183}, "structure": {"cell": {"a": 3.88, "c": 3.931}, "sites": [["Cr", "1a", 0, 0, 0], ["Fe", "2e", 0, 0.5, 0.5], ["Pt", "1c", 0.5, 0.5, 0], ["N", "1b", 0, 0, 0.5]], "relaxed_in": "r²SCAN", "starting_structure": "a calculated one from the Alexandria database"}, "ground_state": {"method": "r²SCAN", "program": "dft", "energy_above_hull_meV_per_atom": 180, "magnetic_order": "ferrimagnetic"}, "notes_on_the_results": {"notes": ["With 2% less and more volume (steps of 0.02 in ln V), and the shape and atoms relaxed, in the same magnetic order, the pressure changes by +3.85 and −3.47 GPa, which is a bulk modulus of 183 GPa. Each 1% of volume changes a by 0.34% and c by 0.32%.", "The integral of the spin density's size, which is 1.93 μB per atom, changes by −1.76% when squeezed and by +1.75% when stretched, so d ln m/d ln V is 0.88. The net moment changes by −0.036 and +0.045 μB per formula unit."]}, "run_times": {"this_property": ["r²SCAN relaxation in a fixed cell, 5 runs (5 atoms, 1,458 k-points, spin-polarised, 1 step): 5 to 17 s each on 16 vCPUs, summing to 50 s."]}}